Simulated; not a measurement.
{"formula": "C6H11Cl3O2", "space_group": "P2_1", "property": "quasiparticle band gap", "method": {"name": "G₀W₀ from r²SCAN, without phonons or spin–orbit coupling", "program": "dft", "known_error": "In our one test on a crystal of molecules or rare-gas atoms, argon, G₀W₀ from r²SCAN was a few tenths of an eV narrower than the measured band gap."}, "notes": ["The DFT code gives the quasiparticle levels, and our own scripts extrapolate them in plane waves and k-points and interpolate them onto a denser mesh of k-points.", "Coordinates of k are in the reciprocal axes of the conventional cell.", "The remaining notes are on the crystal's structure and ground state.", "Another structure of this formula, in space group P2_1/c, lies 6 meV per atom below the crystal."], "caution": "Some of these results are doubtful; see the notes after them.", "structure": {"cell": {"a": 7.838, "b": 5.932, "c": 9.532, "beta": 96.85}, "sites": [["C", "2a", 0.0432, 0, 0.1983], ["C", "2a", 0.0637, 0.626, 0.704], ["C", "2a", 0.1702, 0.8349, 0.2762], ["C", "2a", 0.189, 0.8002, 0.7776], ["C", "2a", 0.2964, 0.9094, 0.6728], ["C", "2a", 0.4285, 0.7586, 0.6175], ["H", "2a", 0.0412, 0.7261, 0.4324], ["H", "2a", 0.0848, 0.3779, 0.3726], ["H", "2a", 0.0409, 0.4126, 0.8831], ["H", "2a", 0.1163, 0.9302, 0.8252], ["H", "2a", 0.1375, 0.4972, 0.655], ["H", "2a", 0.2074, 0.9771, 0.5865], ["H", "2a", 0.2397, 0.749, 0.1997], ["H", "2a", 0.2627, 0.9262, 0.3504], ["H", "2a", 0.3645, 0.6135, 0.5637], ["H", "2a", 0.4786, 0.1987, 0.2966], ["H", "2a", 0.496, 0.8485, 0.5412], ["O", "2a", 0.0443, 0.2333, 0.4074], ["O", "2a", 0.083, 0.6668, 0.3466], ["Cl", "2a", 0.1687, 0.1958, 0.1077], ["Cl", "2a", 0.3243, 0.6735, 0.9216], ["Cl", "2a", 0.3987, 0.1587, 0.7535]], "relaxed_in": "r²SCAN+rVV10", "starting_structure": "a measured one from the Crystallography Open Database"}, "values": {"band_gap_eV": 9.2, "gap_type": "direct, or nearly so", "valence_top_at": "zone-boundary point k = (0.5, 0, 0)", "conduction_bottom_at": "zone-boundary point k = (0.5, 0, 0)", "least_direct_gap_eV": 9.2, "numerical_error_eV": 0.08, "quasiparticle_weight_at_valence_top": 0.82, "quasiparticle_weight_at_conduction_bottom": 0.84, "gap_between_the_same_states_in_r²SCAN_eV": 6.01, "gap_between_the_same_states_with_bare_exchange_eV": 15.5}, "ground_state": {"method": "r²SCAN+rVV10", "program": "dft", "energy_above_hull_meV_per_atom": 160, "band_gap_eV": 5.96, "magnetic_order": "none"}, "notes_on_the_results": {"notes": ["G₀W₀ starts from r²SCAN without rVV10, whose gap on this structure is 5.99 eV.", "Other k-points, in another valley or along a flat band, lie so near an edge in energy that whether the gap is direct is too close to tell.", "In r²SCAN+rVV10 the conduction-band bottom is at a point near k = (0.27, 0, 0.43), where G₀W₀'s band is too near its own bottom to tell which is lower.", "On 18 k-points, with the screening and the empty bands cut off at 100 eV, G₀W₀'s gap is an unconverged 8.94 eV. Extrapolating the mesh, from 9 and 18 points, changes that by 0.00 eV. Extrapolating the basis, by runs with harder PAW files and cutoffs of up to 260 eV on a coarser mesh, and by a remainder that is fitted to higher cutoffs in small cells, changes it by +0.26 eV. An edge lies between the mesh's points, where the correction is interpolated. The numerical error is about ±0.08 eV, mostly from the basis.", "Excitons absorb light below this gap, in a crystal of molecules or rare-gas atoms by several tenths of an eV to several eV.", "The remaining notes are on the crystal's structure and ground state.", "Its volume ends 7% smaller than in the measured structure from which it began. The calculation leaves out thermal and zero-point expansion."]}, "run_times": {"this_property": ["G₀W₀@r²SCAN quasiparticle energies with their ground state, 3 runs (44 atoms): from 4.1 min (2 k-points, 2,186 bands, 165 eV screening cutoff) to 18 min (18 k-points, 1,067 bands, 100 eV screening cutoff) on 16 vCPUs (Intel Xeon), summing to 32 min.", "G₀W₀@r²SCAN quasiparticle energies with their ground state, 2 runs (44 atoms, 2 k-points): 2.1 min (1,067 bands, 100 eV screening cutoff) and 15 min (1,143 bands, 105 eV screening cutoff) on 4 vCPUs (Intel Xeon).", "G₀W₀@r²SCAN quasiparticle energies with their ground state (44 atoms, 2 k-points, 4,257 bands, 260 eV screening cutoff): 26 min on 60 vCPUs (Intel Xeon).", "r²SCAN+rVV10 single point with band energies (44 atoms, 24 k-points, bands at 8 k-points): 10 s on 16 vCPUs (Intel Xeon).", "Together these used 35 vCPU-hours."]}}